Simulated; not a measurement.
{"formula": "HfZrCo4B4", "space_group": "P4/mmm", "property": "relaxed structure and formation energy", "method": {"name": "r²SCAN", "program": "dft", "known_error": "On alloys and other crystals with few anions or none in our tests, it missed measured formation enthalpies by 0.05 eV per atom and volumes by 1.5% on average. Its competing phases and elements may have used any of our builds. Put on one zero, their energies agreed within 0.13 meV per atom in nine of ten, but about one magnetic run in fifty ended in another state."}, "notes": ["A learned potential took the relaxation's first steps, and DFT finished it. No distortion of lower symmetry was looked for, except any that an order of spins or orbitals brings, so the crystal may be unstable against one.", "The values with spin–orbit coupling rest on a further run, with no atom moved. All the others leave it out.", "The hull is built from a list of measured and predicted phases of these elements, in the same method. Most of those were relaxed by a learned potential and then loosely by DFT, which in a few left the potential's cell as it was.", "In our tests the cohesive energies of 22 transition metals missed by 0.4 eV per atom on average, and a compound carries its elements' errors in proportion.", "The states at the Fermi level are averaged over about 0.1 eV.", "A label such as B1 counts that element's sites, in the structure's order.", "Our list of phases has no other structure of this formula, so none was compared.", "r²SCAN puts the magnetic metals Cr, Fe and Co too low in energy beside many of their compounds, so one that has been made can seem unstable, most of all where that element is among its competing phases. In our tests, the formation energies of CoSb, Co₂P, Zr₂Co, HfCo₂, FeGe, FeSi and Cr₃Si lay about 0.1 to 0.2 eV per atom above measured ones, but those of Pt's alloys with Cr or Fe (CrPt₃, FePt, FePt₃ and Fe₃Pt) lay about as far below."], "values": {"formation_energy_eV_per_atom": -0.621, "energy_above_hull_meV_per_atom": 19, "cohesive_energy_eV_per_atom": 6.19, "band_gap_eV": 0.0, "states_at_fermi_level_per_eV_per_atom": 0.32, "unenhanced_sommerfeld_coefficient_mJ_per_K2_per_mol_of_atoms": 0.74, "density_g_per_cm3": 9.01, "volume_Å3_per_atom": 10.11, "magnetic_order": "none", "formation_energy_with_spin_orbit_eV_per_atom": -0.622, "band_gap_with_spin_orbit_eV": 0.0, "states_at_fermi_level_with_spin_orbit_per_eV_per_atom": 0.32, "dimensions_of_bonding": 3, "is_polar": false, "nearest_neighbours_Å": {"B–B": 1.98, "Co–B": 2.05, "Hf–B": 2.63, "Zr–B": 2.64}, "neighbours": {"Hf": "8 B at 2.63 Å, 8 Co at 2.73 Å and 4 Hf at 3.45 Å [2 more B at 3.23 Å]", "Zr": "8 B at 2.64 Å, 8 Co at 2.75 Å and 4 Zr at 3.45 Å [2 more B at 3.26 Å]", "Co": "4 B (2 at 2.05 and 2 at 2.06 Å), 4 Co at 2.44 Å, 2 Hf at 2.73 Å and 2 Zr at 2.75 Å [CoB₄ tetrahedron, angles 107 to 114°]", "B1": "1 B at 2.04 Å, 4 Co at 2.05 Å and 4 Zr at 2.64 Å", "B2": "1 B at 1.98 Å, 4 Co at 2.06 Å and 4 Hf at 2.63 Å"}, "lowest_mixture_of_other_formulas": [{"formula": "Co", "share_of_atoms": 0.4}, {"formula": "HfB2", "space_group": "P6/mmm", "share_of_atoms": 0.3, "formation_energy_eV_per_atom": -1.07, "structure_is_from": "the Materials Project"}, {"formula": "ZrB2", "space_group": "P6/mmm", "share_of_atoms": 0.3, "formation_energy_eV_per_atom": -1.063, "structure_is_from": "the Materials Project"}], "energy_above_that_mixture_meV_per_atom": 19}, "structure": {"cell": {"a": 3.449, "c": 8.497}, "sites": [["Hf", "1a", 0, 0, 0], ["Zr", "1d", 0.5, 0.5, 0.5], ["Co", "4i", 0, 0.5, 0.2484], ["B", "2g", 0, 0, 0.3798], ["B", "2h", 0.5, 0.5, 0.1163]], "relaxed_in": "r²SCAN", "before_relaxation": {"source": "a calculated one, made by putting other elements into a structure from the Materials Project or the Crystallography Open Database and relaxing it with the learned potential PET-OMat", "space_group": "P4/mmm", "cell": {"a": 3.473, "c": 8.494}, "sites": [["Hf", "1a", 0, 0, 0], ["Zr", "1d", 0.5, 0.5, 0.5], ["Co", "4i", 0, 0.5, 0.2483], ["B", "2g", 0, 0, 0.3822], ["B", "2h", 0.5, 0.5, 0.1149]]}}, "notes_on_the_results": {"notes": ["The formation energy is relative to hcp Hf, ω-Zr (lower in r²SCAN than its usual form), ferromagnetic fcc Co (lower in r²SCAN than its usual form) and α-rhombohedral B.", "No lower state came from starting with parallel or opposed spins."]}, "run_times": {"relaxation_and_ground_state": ["The learned potential PET-OMat, first guess at the structure, which DFT may not use (10 atoms): 14 s on 4 vCPUs (AMD EPYC).", "r²SCAN single point, 11 runs: from 6 s (10 atoms, 100 k-points, spin-polarised) to 72 s (20 atoms, 147 k-points, spin-polarised, light settings) on 4 vCPUs, summing to 3.2 min.", "r²SCAN relaxation, 2 runs (10 atoms): 12 s (784 k-points, 4 steps) and 23 s (384 k-points, 6 steps) on 4 vCPUs.", "r²SCAN single point with band energies (10 atoms, 432 k-points, bands at 205 k-points): 11 s on 4 vCPUs (AMD EPYC 9R45).", "r²SCAN single point with density of states (10 atoms, 216 k-points, 1,728-point k-mesh for the density of states): 11 s on 4 vCPUs (Intel Xeon 6975P-C).", "r²SCAN+SOC single point with density of states (10 atoms, 216 k-points, 1,728-point k-mesh for the density of states): 34 s on 4 vCPUs (Intel Xeon 6975P-C).", "Together these used 20 vCPU-minutes."]}}